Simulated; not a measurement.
{"formula": "Na4MgTeO6", "space_group": "C2", "property": "point defect", "of": {"defect": "Na on Mg's site"}, "method": {"name": "HSE06 supercell at one k-point, with the atoms held where r²SCAN left them after a search in PBEsol, and corrected for its size", "program": "VASP 6.6.1, with our DFT code for the band gap and the permittivities, and pydefect 0.10.1 for the correction", "known_error": "This sort of defect wasn't checked systematically, but donors' levels deeper than 0.1 eV were 0.3 eV from measured ones on average, and anion vacancies' 0.5 eV; it binds localised holes less deeply than our study in r²SCAN, by up to 2 eV in the widest gaps."}, "notes": ["Charges from +1 to −1 were calculated, in a supercell of 96 atoms whose images lie 10.9 Å apart. There, at one mean-value k-point, away from Γ, VASP relaxed eleven defect structures with PBEsol, and then, with r²SCAN, the best at each charge that the defect held. A relaxation stops, often at its first step in the second functional, once it is predicted to gain under 4 meV more in the first or 8 meV in the second, and that gain is counted. One that runs out of steps may have up to 50 meV left. The size correction (after Kumagai and Oba) uses a static permittivity of 6.8 to 10.8 by axis.", "Only the nearest neighbours are listed, so longer bonds may be left out.", "The remaining notes are on the crystal's structure and ground state.", "The gap in r²SCAN is typically 20 to 30% too narrow, by our tests."], "caution": "Some of these results are doubtful; see the notes after them.", "values": {"host_band_gap_eV": 4.6, "stable_charges": [0, -1], "further_charges_may_be_stable": true, "transition_levels": [{"charges": "0/-1", "above_valence_band_eV": 1.04, "below_conduction_band_eV": 3.57}]}, "structure": {"cell": {"a": 5.449, "b": 9.397, "c": 5.67, "beta": 109.25}, "sites": [["Na", "2a", 0, 0, 0], ["Na", "2a", 0, 0.3177, 0], ["Na", "2a", 0, 0.6637, 0], ["Na", "2b", 0, 0.1597, 0.5], ["Mg", "2b", 0, 0.8273, 0.5], ["Te", "2b", 0, 0.4927, 0.5], ["O", "4c", 0.2001, 0.6477, 0.7077], ["O", "4c", 0.225, 0.4811, 0.296], ["O", "4c", 0.2361, 0.351, 0.709]], "relaxed_in": "r²SCAN", "starting_structure": "a guess, made by putting other elements into another crystal's structure, and relaxing or resizing it with learned potentials"}, "ground_state": {"method": "r²SCAN", "program": "our DFT code", "energy_above_hull_meV_per_atom": 0, "magnetic_order": "none"}, "notes_on_the_results": {"notes": ["VASP then ran HSE06 on two of the defect's structures and on the perfect cell, with the atoms held. Those are the states that were stable in r²SCAN or might become so, and the hybrid hasn't tested any other charge. The valence-band top is the perfect cell's highest level, moved by r²SCAN's step from its k-point to the true top, and the gap of 4.6 eV is HSE06's by our DFT code. These values leave out spin–orbit coupling, which hardly changes the ground state's gap.", "As the Fermi level rises through the gap, the defect's charge goes from 0 to −1. (0/−1) lies 1.04 eV above the valence-band top and 3.57 eV below the conduction-band bottom. No positive state was found to be stable in the gap (but no starting structure put a second hole into the first one's distortion).", "Counting from the valence-band top, the study from r²SCAN's energies, in the same gap, has (0/−1) at 1.80 eV. That study's energy at a charge of 0 isn't plain r²SCAN's, whose self-interaction tends to spread a carrier. The trapped hole's energy is taken from its orbital, as calculated in the same structure without that carrier.", "At a charge of −1, it has 6 O at 2.30 Å, where Mg had 6 O at 2.13 to 2.16 Å. At a charge of 0, with one unpaired electron and 89% of the atoms' spin on two O, it has 6 O at 2.26 to 2.52 Å, where Mg had 6 O at 2.13 to 2.16 Å.", "With self-interaction taken out, the study in r²SCAN traps a hole 1.80 eV from the valence-band top, at a charge of 0. Methods can differ by half an eV or more on such a carrier, even on one structure.", "HSE06 often makes so wide a gap too narrow, by a few tenths of an eV or, in the widest, by over 2 eV, so levels may lie further from one edge or both than is given, and one just inside the true gap may be missed.", "Another form of this crystal is 1 meV per atom lower, so this one may be unstable to a distortion that this supercell can't hold."]}, "run_times": {"this_property": ["Our DFT code, r²SCAN single point (12 atoms, 84 k-points): 12 s on 4 vCPUs (Intel Xeon).", "Our DFT code, HSE06 single point with band energies (12 atoms, 36 k-points, bands at 1 k-point): 48 s on 16 vCPUs (Intel Xeon).", "Our DFT code, r²SCAN single point with band energies (12 atoms, 135 k-points, bands at 4 k-points): 17 s on 4 vCPUs (Intel Xeon).", "Our DFT code, r²SCAN DFPT Γ-point phonons, permittivity and Born charges with their ground state (12 atoms, 84 k-points, further k-points of its own for the field's response): 41 s on 16 vCPUs (Intel Xeon).", "pydefect, finite-size charge corrections, 19 runs: 1 to 3 s each on 4 vCPUs, summing to 42 s.", "Its runs, timed or not, include those on the perfect crystal, and the semilocal search for the defect's structures."]}}